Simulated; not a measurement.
{"formula": "V2WO8", "space_group": "Cm", "property": "point defect", "of": {"defect": "F on O's site", "site": ["O", "2a", 0.0007, 0, 0.6158]}, "method": {"name": "HSE06 supercell at one k-point, with the atoms held where r²SCAN left them after a search in PBEsol, and corrected for its size", "program": "VASP 6.6.1, with our DFT code for the band gap and the permittivities, and pydefect 0.10.1 for the correction"}, "notes": ["Only the nearest neighbours are listed, so longer bonds may be left out.", "In such a compound of V and W, HSE06's gap may be too wide as well as too narrow, and the levels' depths err with it.", "The remaining notes are on the crystal's structure and ground state.", "The gap in r²SCAN is typically 20 to 30% too narrow, by our tests."], "caution": "Some of these results are doubtful; see the notes after them.", "structure": {"cell": {"a": 18.967, "b": 3.665, "c": 4.107, "beta": 90.12}, "sites": [["V", "2a", 0, 0, 0], ["V", "2a", 0.3792, 0, 0.2066], ["W", "2a", 0.1899, 0, 0.0252], ["O", "2a", 0.0007, 0, 0.6158], ["O", "2a", 0.0908, 0, 0.0978], ["O", "2a", 0.1898, 0, 0.6052], ["O", "2a", 0.2884, 0, 0.1023], ["O", "2a", 0.3777, 0, 0.5907], ["O", "2a", 0.4806, 0, 0.0955], ["O", "2a", 0.6894, 0, 0.1147], ["O", "2a", 0.8981, 0, 0.112]], "relaxed_in": "r²SCAN", "starting_structure": "a calculated one from the Alexandria database"}, "values": {"host_band_gap_eV": 2.67, "stable_charges": [1, 0], "further_charges_may_be_stable": true, "transition_levels": [{"charges": "+1/0", "above_valence_band_eV": 2.02, "below_conduction_band_eV": 0.65}]}, "ground_state": {"method": "r²SCAN", "program": "our DFT code", "energy_above_hull_meV_per_atom": 25, "magnetic_order": "none"}, "notes_on_the_results": {"notes": ["Charges from +1 to −1 were calculated, in a supercell of 99 atoms whose images lie 11.0 Å apart. There, at one mean-value k-point, away from Γ, VASP relaxed eleven defect structures with PBEsol, and then, with r²SCAN, the best at each charge that the defect held. A relaxation stops, often at its first step in the second functional, once it is predicted to gain under 4 meV more in the first or 8 meV in the second, and that gain is counted. One that runs out of steps may have up to 50 meV left. The size correction (after Kumagai and Oba) uses a static permittivity of 6 to 127 by axis. Of three sites it is on the one that is lowest at a charge of +1, by 0.15 and 0.21 eV in PBEsol. Its other charges were started only there, and on another site its levels may differ. Of the eight sites that O has, only three were calculated.", "VASP then ran HSE06 on two of the defect's structures and on the perfect cell, with the atoms held. Those are the states that were stable in r²SCAN or might become so, and the hybrid hasn't tested any other charge. The valence-band top is the perfect cell's highest level, moved by r²SCAN's step from its k-point to the true top, and the gap of 2.7 eV is HSE06's by our DFT code. These values leave out spin–orbit coupling, which hardly changes the ground state's gap.", "As the Fermi level rises through the gap, the defect's charge goes from +1 to 0. (+1/0) lies 2.02 eV above the valence-band top and 0.65 eV below the conduction-band bottom. No negative state was found to be stable in the gap (but no starting structure put a second electron into the first one's distortion).", "Counting from the valence-band top, the study from r²SCAN's energies, in the same gap, has (+1/0) at 2.42 eV. That study's energy at a charge of 0 isn't plain r²SCAN's, whose self-interaction tends to spread a carrier. The trapped electron's energy is taken from its orbital, as calculated in the same structure without that carrier.", "At a charge of +1, it has 1 V at 1.76 Å, where O had 1 V at 1.58 Å. At a charge of 0, with one unpaired electron and 80% of the atoms' spin on one V, it has 1 V at 1.79 Å, where O had 1 V at 1.58 Å.", "At a charge of 0, HSE06 leaves a force of 1.3 eV/Å, net of any in the perfect cell, on an atom, so that state might gain up to some tenths of an eV by relaxing.", "At a charge of −1 the extra electrons spread widely from each of the search's usual starting structures that settled in PBEsol, whose conduction band lies too low. So three distorted starting structures were relaxed again at a k-point where that band lies 0.37 eV higher. None gave a settled structure with those electrons localised in the gap. A DX centre isn't ruled out."], "on_the_method": {"known_error": "Twenty donors' levels were 0.13 eV from measured ones on average, but the eight deeper than 0.1 eV were 0.3 off and the worst 1.2."}}, "run_times": {"this_property": ["Our DFT code, r²SCAN single point (11 atoms, 60 k-points): 7 s on 4 vCPUs (AMD EPYC).", "Our DFT code, HSE06 single point with band energies (11 atoms, 64 k-points, bands at 5 k-points): 89 s on 16 vCPUs (AMD EPYC).", "Our DFT code, r²SCAN single point with band energies (11 atoms, 189 k-points, bands at 4 k-points): 16 s on 4 vCPUs (AMD EPYC).", "Our DFT code, r²SCAN DFPT Γ-point phonons, permittivity and Born charges with their ground state (11 atoms, 100 k-points, further k-points of its own for the field's response): 35 s on 16 vCPUs (AMD EPYC).", "Our DFT code, r²SCAN DFPT Γ-point phonons with their ground state (11 atoms, 432 k-points): 59 s on 16 vCPUs (AMD EPYC).", "pydefect, finite-size charge corrections, 14 runs: 2 to 5 s each on 4 vCPUs, summing to 39 s.", "Its runs, timed or not, include those on the perfect crystal, and the semilocal search for the defect's structures."]}}